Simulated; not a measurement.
{"fragment": "CN", "formula": "CN", "face": "Co(0001)", "about": "Part of a network of reactions for the thermal atomic layer deposition of Co on itself. The slab was cut from the crystal at rev-vdW-DF2's lattice (a = 2.478, c = 4.003 Å), and is 6.0 Å thick, with its lowest 50% of atoms held. It's a magnet in rev-vdW-DF2, with up to 1.7 μB on an atom, and the learned potentials that proposed its structures take no spin. In rev-vdW-DF2's tests of this slab with Cl, CO and an adatom, a finer k-mesh than the energies' moved an energy of adsorption by up to 0.02 eV (1.2%), a wider cell (where the site was the same) by 0.01 eV (0.7%), and more held layers by 0.02 eV (0.9%), where the percentages are of those energies' mean size. r²SCAN+rVV10 makes the clean slab a stronger magnet than rev-vdW-DF2 does (1.80 μB an atom against 1.67), and can stand apart on it: counted from CH₄ and H₂, it puts a C atom 0.67 eV higher, against at most 0.13 on the pure metals without spin.", "method": "Plane-wave PAW DFT. rev-vdW-DF2 made the structures and vibrations, from starts that learned potentials proposed, and r²SCAN+rVV10, optB88-vdW and RPBE are single points on those structures. optB88-vdW is close kin to rev-vdW-DF2, so their agreement shows little, and RPBE has no dispersion, so it binds large fragments too weakly. A star marks what is adsorbed. Each fragment is alone in its cell on a clean face, where a film that grows is crowded and rough. Energies are electronic, with no zero-point energy unless they say so. The slab is Co64, with its lowest 32 atoms held, in a cell of 0.85 nm² by 20 Å, with a dipole correction. Its k-mesh is 2×2 shifted for structures and 3×3 shifted for energies, which are extrapolated from a Gaussian smearing of 0.2 eV. Each energy had a search for lower electronic states. rev-vdW-DF2's also tested for a magnet, and the other methods have spin only where it found one. Free molecules and solids were relaxed in rev-vdW-DF2 too, in cells and meshes of their own, and each method has one cutoff for them and the slab. Atoms count as bonded within 1.22 times the sum of their covalent radii plus 0.1 Å, and hollows of different stacking aren't told apart. Wavenumbers are with the slab held still, so by the reduced mass the stretch of a bond to one of its atoms is too low, by up to about half where that atom is much the lighter.", "search": "The learned potential PET-MAD relaxed 40 starts, which were made by docking it at random sites. It then tried 16 changes to the lowest. Another learned potential relaxed 48 more starts. DFT relaxed 4 of the proposed structures.", "known_errors": ["Against 9 binding energies of H, O and small molecules on Ru, Rh and Ir, derived from measurements, the mean absolute error was 0.33 eV (29% of the mean size) in rev-vdW-DF2, 0.49 (43%) in r²SCAN+rVV10, 0.33 (29%) in optB88-vdW and 0.29 (25%) in RPBE. In rev-vdW-DF2, all of them were too strong. RPBE's error is mostly that of NH₃ and two alkanes, which it binds too weakly or not at all. In rev-vdW-DF2, 7 differences between them of over 0.2 eV (0.61 on average) were 25% off, and 100% had the right sign. So rev-vdW-DF2 missed our pass mark (0.2 eV and 25%, with differences under 50% off and 85% right in sign). Trends between faces are barely tested. No measured case had a halogen, a precursor or a large ligand, or was on Mo or a compound.", "A random 75 early fragments were searched again, about three times as hard and from another seed. In rev-vdW-DF2 that found a state over 0.1 eV lower (3% of a mean formation energy) in 6 of them, by at most 0.8 eV. The larger ones among them had had about 50 to 65 starts on PET-MAD, where later ones have 112."], "formation_energy_eV": {"reaction": "CH4(g) + NH3(g) → CN* + 3.5 H2(g)", "rev-vdW-DF2": 1.88, "r²SCAN+rVV10": 2.11, "optB88-vdW": 1.87, "RPBE": 2.63, "range": "0.76 eV, 36% of their mean size (0.24 eV without RPBE)", "signs": "agree"}, "in_rev-vdW-DF2": {"bonded": "C to 3 Co; N to 3 Co", "bonds_to_the_slab_Å": {"C1–Co(s)": [1.89, 2.03, 2.03], "N2–Co(s)": [2.04, 2.1, 2.1]}, "own_bonds_Å": {"C1–N2": 1.26}, "bader_charge_e": -0.94, "bader_charges_e": {"C1": 0.28, "N2": -1.22}, "work_function_eV": {"clean": 5.21, "with_it": 5.33}, "d_band_centre_of_the_bonded_atoms_when_clean_eV": -1.39, "moment_of_the_cell_μB": {"clean": 106.89, "with_it": 106.07}, "largest_move_of_a_slab_atom_Å": 0.15, "wavenumbers_cm-1": "249 253 320 350 414 1524", "structure_Å": "C1 0.00 0.00 1.32; N2 -1.08 0.62 1.48; Co(s) -1.28 -0.83 -0.02; Co(s) 0.08 1.52 -0.02; Co(s) 1.27 -0.73 0.13; Co(s) -2.41 1.39 0.15"}, "run_times": ["a search for a fragment's poses with the learned potential PET-MAD (66 atoms): 196 s on 16 vCPUs (Intel Xeon).", "relaxations with a learned potential, and not DFT (66 atoms): 4 s on one shared H100.", "rev-vdW-DF2 relaxation of a slab, 5 runs (64 to 66 atoms): 82 to 240 s each on 16 vCPUs (AMD EPYC, Intel Xeon).", "rev-vdW-DF2 single point on a slab, with a search for lower electronic states, 3 runs (64 to 66 atoms): 163 to 269 s each on 16 vCPUs (AMD EPYC, Intel Xeon).", "r²SCAN+rVV10 single point on a slab, with a search for lower electronic states, 2 runs (64 to 66 atoms): 273 to 321 s each on 16 vCPUs (AMD EPYC).", "optB88-vdW single point on a slab, with a search for lower electronic states, 2 runs (64 to 66 atoms): 120 to 216 s each on 16 vCPUs (AMD EPYC, Intel Xeon).", "RPBE single point on a slab, with a search for lower electronic states, 2 runs (64 to 66 atoms): 217 to 286 s each on 16 vCPUs (Intel Xeon).", "rev-vdW-DF2 force constants of an adsorbate by finite differences in the DFT code (66 atoms): 299 s on 16 vCPUs (Intel Xeon)."]}